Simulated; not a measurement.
{"series": "The ions of YH₃₋ₙEtₙ, in the gas", "what_changes": "the number of H ligands that Et replaces, n", "about": "These values are gathered from the members' own records, and the series may have further members that aren't given here. A pair of members is compared in the methods that have both. The methods disagree on it if two put it in opposite orders, each by more than any stated margin, and it's otherwise too close to tell if one is within that margin. Signs are counted likewise. A percentage is null where the mean size is within the margin. Agreement between methods doesn't show that they're right.", "quantities": [{"quantity": "the vertical ionisation energy, in eV", "methods_and_checks": ["Single points in PySCF, in a triple-zeta basis with diffuse functions (quadruple zeta for CCSD(T)), on ωB97X-D3(BJ) structures, with a shared spin–orbit shift and, unless the value is vertical, zero-point energy. A member may never have been made. The check that follows covers only the members that are marked as within it. On 24 measured vertical ionisation energies of transition metals' compounds (d⁰ and d¹⁰ halides and oxides, metallocenes and two carbonyls), ωB97M-V is off by a mean of 0.22 eV (2.3%), which passes the limit of 5% that was set beforehand, as do its trends."], "members": [{"member": "YH3", "ωB97M-V": 9.6, "PBE0-D3(BJ)": 9.22, "r²SCAN-D4": 9.03, "B2GP-PLYP-D3(BJ)": 9.44, "CCSD(T)": 9.58}, {"member": "YHEt2", "note": "YHEt2 has 2 further Y–C contacts at a bonding distance (2.70 Å) and 2 further Y–H contacts at a bonding distance (2.35, 2.36 Å).", "ωB97M-V": 8.19, "PBE0-D3(BJ)": 7.85, "r²SCAN-D4": 7.68, "B2GP-PLYP-D3(BJ)": 8.0, "CCSD(T)": 8.17}], "agreement": {"margin": 0.05, "all methods": {"on_each_member's_sign": {"agree": 2, "disagree": 0}, "on_each_pair's_order": {"agree": 1, "disagree": 0}}, "PBE0-D3(BJ) against ωB97M-V": {"on_each_member's_sign": {"agree": 2, "disagree": 0}, "on_each_pair's_order": {"agree": 1, "disagree": 0}, "mean_difference": -0.36, "mean_absolute_difference_as_percent_of_the_mean_size": 4.0, "mean_absolute_difference_in_changes_between_members_as_percent_of_their_mean_size": 2.8}, "r²SCAN-D4 against ωB97M-V": {"on_each_member's_sign": {"agree": 2, "disagree": 0}, "on_each_pair's_order": {"agree": 1, "disagree": 0}, "mean_difference": -0.54, "mean_absolute_difference_as_percent_of_the_mean_size": 6.1, "mean_absolute_difference_in_changes_between_members_as_percent_of_their_mean_size": 4.3}, "B2GP-PLYP-D3(BJ) against ωB97M-V": {"on_each_member's_sign": {"agree": 2, "disagree": 0}, "on_each_pair's_order": {"agree": 1, "disagree": 0}, "mean_difference": -0.175, "mean_absolute_difference_as_percent_of_the_mean_size": 2.0, "mean_absolute_difference_in_changes_between_members_as_percent_of_their_mean_size": 2.1}, "CCSD(T) against ωB97M-V": {"on_each_member's_sign": {"agree": 2, "disagree": 0}, "on_each_pair's_order": {"agree": 1, "disagree": 0}, "mean_difference": -0.02, "mean_absolute_difference_as_percent_of_the_mean_size": 0.2, "mean_absolute_difference_in_changes_between_members_as_percent_of_their_mean_size": 0.0}}}, {"quantity": "the adiabatic ionisation energy, in eV", "methods_and_checks": ["Single points in PySCF, in a triple-zeta basis with diffuse functions (quadruple zeta for CCSD(T)), on ωB97X-D3(BJ) structures, with a shared spin–orbit shift and, unless the value is vertical, zero-point energy. A member may never have been made. Each ion has the lowest form that any start reached. Other isomers weren't searched for, and may lie lower. The check that follows covers only the members that are marked as within it. On 23 measured adiabatic ionisation energies of transition metals' compounds (small oxides, carbonyls, Cp compounds and three monofluorides), ωB97M-V is off by a mean of 0.22 eV (2.9%), which passes the limit of 5% that was set beforehand, as do its trends."], "members": [{"member": "YH3", "note": "YH3⁺ has 1 new H–H contact at a bonding distance (0.78 Å). So this value isn't comparable with an intact ion's.", "ωB97M-V": 7.47, "PBE0-D3(BJ)": 7.31, "r²SCAN-D4": 7.27, "B2GP-PLYP-D3(BJ)": 7.4, "CCSD(T)": 7.56}, {"member": "YHEt2", "note": "YHEt2 has 2 further Y–C contacts at a bonding distance (2.70 Å) and 2 further Y–H contacts at a bonding distance (2.35, 2.36 Å). YHEt2⁺ has 1 new Y–H contact at a bonding distance (2.53 Å). So this value isn't comparable with an intact ion's.", "ωB97M-V": 7.32, "PBE0-D3(BJ)": 7.18, "r²SCAN-D4": 7.07, "B2GP-PLYP-D3(BJ)": 7.23, "CCSD(T)": 7.33}], "agreement": {"margin": 0.05, "all methods": {"on_each_member's_sign": {"agree": 2, "disagree": 0}, "on_each_pair's_order": {"agree": 1, "disagree": 0}}, "PBE0-D3(BJ) against ωB97M-V": {"on_each_member's_sign": {"agree": 2, "disagree": 0}, "on_each_pair's_order": {"agree": 1, "disagree": 0}, "mean_difference": -0.15, "mean_absolute_difference_as_percent_of_the_mean_size": 2.0, "mean_absolute_difference_in_changes_between_members_as_percent_of_their_mean_size": 13.3}, "r²SCAN-D4 against ωB97M-V": {"on_each_member's_sign": {"agree": 2, "disagree": 0}, "on_each_pair's_order": {"agree": 1, "disagree": 0}, "mean_difference": -0.225, "mean_absolute_difference_as_percent_of_the_mean_size": 3.0, "mean_absolute_difference_in_changes_between_members_as_percent_of_their_mean_size": 33.3}, "B2GP-PLYP-D3(BJ) against ωB97M-V": {"on_each_member's_sign": {"agree": 2, "disagree": 0}, "on_each_pair's_order": {"agree": 1, "disagree": 0}, "mean_difference": -0.08, "mean_absolute_difference_as_percent_of_the_mean_size": 1.1, "mean_absolute_difference_in_changes_between_members_as_percent_of_their_mean_size": 13.3}, "CCSD(T) against ωB97M-V": {"on_each_member's_sign": {"agree": 2, "disagree": 0}, "on_each_pair's_order": {"agree": 1, "disagree": 0}, "mean_difference": 0.05, "mean_absolute_difference_as_percent_of_the_mean_size": 0.7, "mean_absolute_difference_in_changes_between_members_as_percent_of_their_mean_size": 53.3}}}, {"quantity": "the adiabatic electron affinity, in eV", "methods_and_checks": ["Single points in PySCF, in a triple-zeta basis with diffuse functions (quadruple zeta for CCSD(T)), on ωB97X-D3(BJ) structures, with a shared spin–orbit shift and, unless the value is vertical, zero-point energy. A member may never have been made. Each ion has the lowest form that any start reached. Other isomers weren't searched for, and may lie lower. The check that follows covers only the members that are marked as within it. On 36 measured adiabatic electron affinities of transition metals' compounds (mostly oxides and carbonyls, with only two halides), ωB97M-V is off by a mean of 0.20 eV (9.8%), which passes the limit of 12% that was set beforehand, as do its trends."], "members": [{"member": "YH3", "ωB97M-V": 0.72, "PBE0-D3(BJ)": 0.9, "r²SCAN-D4": 0.97, "B2GP-PLYP-D3(BJ)": 0.84, "CCSD(T)": 0.89}, {"member": "YHEt2", "note": "YHEt2 has 2 further Y–C contacts at a bonding distance (2.70 Å) and 2 further Y–H contacts at a bonding distance (2.35, 2.36 Å). YHEt2⁻ has 2 stretched or broken Y–H bonds (3.21, 3.45 Å). So this value isn't comparable with an intact ion's.", "ωB97M-V": 0.4, "PBE0-D3(BJ)": 0.55, "r²SCAN-D4": 0.54, "B2GP-PLYP-D3(BJ)": 0.53, "CCSD(T)": 0.61}], "agreement": {"margin": 0.05, "all methods": {"on_each_member's_sign": {"agree": 2, "disagree": 0}, "on_each_pair's_order": {"agree": 1, "disagree": 0}}, "PBE0-D3(BJ) against ωB97M-V": {"on_each_member's_sign": {"agree": 2, "disagree": 0}, "on_each_pair's_order": {"agree": 1, "disagree": 0}, "mean_difference": 0.165, "mean_absolute_difference_as_percent_of_the_mean_size": 29.5, "mean_absolute_difference_in_changes_between_members_as_percent_of_their_mean_size": 9.4}, "r²SCAN-D4 against ωB97M-V": {"on_each_member's_sign": {"agree": 2, "disagree": 0}, "on_each_pair's_order": {"agree": 1, "disagree": 0}, "mean_difference": 0.195, "mean_absolute_difference_as_percent_of_the_mean_size": 34.8, "mean_absolute_difference_in_changes_between_members_as_percent_of_their_mean_size": 34.4}, "B2GP-PLYP-D3(BJ) against ωB97M-V": {"on_each_member's_sign": {"agree": 2, "disagree": 0}, "on_each_pair's_order": {"agree": 1, "disagree": 0}, "mean_difference": 0.125, "mean_absolute_difference_as_percent_of_the_mean_size": 22.3, "mean_absolute_difference_in_changes_between_members_as_percent_of_their_mean_size": 3.1}, "CCSD(T) against ωB97M-V": {"on_each_member's_sign": {"agree": 2, "disagree": 0}, "on_each_pair's_order": {"agree": 1, "disagree": 0}, "mean_difference": 0.19, "mean_absolute_difference_as_percent_of_the_mean_size": 33.9, "mean_absolute_difference_in_changes_between_members_as_percent_of_their_mean_size": 12.5}}}, {"quantity": "the peak of the total cross section for ionisation by electrons, in Å²", "methods_and_checks": ["The binary-encounter-Bethe (BEB) model, on PySCF's Hartree–Fock orbitals with its threshold moved to DFT's ionisation energy, or on G₀W₀'s levels from ωB97X-D3(BJ). Both have core potentials beyond Ne. On 1 measured peak cross section of a transition metal's compound, BEB on Hartree–Fock's levels is off by 0.30 Å² (2.0%), but that is too few to judge."], "members": [{"member": "YH3", "BEB on Hartree–Fock's levels": 6.95, "BEB on G₀W₀'s levels": 7.14}, {"member": "YHEt2", "note": "YHEt2 has 2 further Y–C contacts at a bonding distance (2.70 Å) and 2 further Y–H contacts at a bonding distance (2.35, 2.36 Å).", "BEB on Hartree–Fock's levels": 16.7, "BEB on G₀W₀'s levels": 18.6}], "agreement": {"BEB on G₀W₀'s levels against BEB on Hartree–Fock's levels": {"on_each_member's_sign": {"agree": 2, "disagree": 0}, "on_each_pair's_order": {"agree": 1, "disagree": 0}, "mean_difference": 1.05, "mean_absolute_difference_as_percent_of_the_mean_size": 8.8, "mean_absolute_difference_in_changes_between_members_as_percent_of_their_mean_size": 17.5}}}, {"quantity": "the mean static electronic polarisability, in Å³", "methods_and_checks": ["ωB97M-V without its VV10 term, in PySCF, with all electrons in x2c-TZVPPall and diffuse functions. The polarisability is the electronic part alone, from the dipole in small static fields. The check that follows covers only the members that are marked as within it. On 16 measured polarisabilities (of hydrides, halides, three metallocenes and OsO4), ωB97M-V is off by a mean of 0.31 Å³ (3.6%), which passes the limit of 6% that was set beforehand, as do its trends."], "members": [{"member": "YH3", "ωB97M-V": 7.7}, {"member": "YHEt2", "note": "YHEt2 has 2 further Y–C contacts at a bonding distance (2.70 Å) and 2 further Y–H contacts at a bonding distance (2.35, 2.36 Å).", "ωB97M-V": 14.7}]}]}